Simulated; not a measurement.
{"formula": "Na3HgF6", "space_group": "R3", "property": "magnetic ground state among collinear orders", "method": {"name": "r²SCAN", "program": "dft", "known_error": "On oxides and halides that come out as metals without a U in our tests, it told rightly whether a magnet has a net moment or is an antiferromagnet in 25 of 44, and gave moments to 32 of 38 that have no magnetic order. Its competing phases and elements may have used any of our builds. Put on one zero, their energies agreed within 0.13 meV per atom in nine of ten, but about one magnetic run in fifty ended in another state."}, "notes": ["The moments are spins alone, and a site's is that within a sphere whose radius is about 0.4 of its atom's shortest bond.", "A label such as F1 counts that element's sites, in the structure's order.", "The values with spin–orbit coupling rest on a further run, with no atom moved and the spins started along c. All the others leave it out.", "Without a U, r²SCAN can turn an insulating oxide or halide with moments into a metal.", "r²SCAN can give a metal moments that are too large, or that the real one lacks, and can choose the wrong order."], "caution": "Some of these results are doubtful; see the notes after them.", "structure": {"cell": {"a": 5.732, "c": 15.038}, "sites": [["Na", "3a", 0, 0, 0], ["Na", "3a", 0, 0, 0.2091], ["Na", "3a", 0, 0, 0.4953], ["Hg", "3a", 0, 0, 0.7031], ["F", "9b", 0.0422, 0.3527, 0.7723], ["F", "9b", 0.0454, 0.6734, 0.2745]], "relaxed_in": "r²SCAN", "starting_structure": "a calculated one from the Alexandria database"}, "values": {"magnetic_order": "ferromagnetic", "kind_of_order_is_decided_in_this_method": true, "net_moment_μB_per_formula_unit": 1.0, "magnetisation_T": 0.082, "site_moments_μB": {"Hg": 0.29, "F1": 0.11, "F2": 0.13}, "spin_polarisation_at_fermi_level_percent": -100, "whole_band_gap_of_the_insulating_spin_eV": 4.47, "with_spin_orbit": {"sizes_of_spin_moments_μB": {"Hg": 0.29}, "net_spin_moment_μB_per_formula_unit": 0.97}, "without_it_on_the_same_k_points": {"sizes_of_spin_moments_μB": {"Hg": 0.29}, "net_spin_moment_μB_per_formula_unit": 1.0}, "list_of_orders": [{"order": "parallel spins", "energy_meV_per_magnetic_atom": 0}, {"order": "spins opposed in 1/3 of the Hg–Hg pairs at 5.73 Å and 1/3 at 6.01 Å", "energy_meV_per_magnetic_atom": 7.9}, {"order": "spins opposed in 2/3 of the Hg–Hg pairs at 5.73 Å and 1/3 at 6.01 Å", "energy_meV_per_magnetic_atom": 9.6}, {"order": "spins opposed in 2/3 of the Hg–Hg pairs at 5.73 Å and 2/3 at 6.01 Å", "energy_meV_per_magnetic_atom": 18.2}]}, "ground_state": {"method": "r²SCAN", "program": "dft", "energy_above_hull_meV_per_atom": 49}, "notes_on_the_results": {"notes": ["By their coarse meshes of k-points, the list's energies can be several meV off.", "The polarisation is averaged over about 0.1 eV, and is negative since it favours the minority spin.", "This is the lowest state found from eight collinear starts. The list's distances and energies, per Hg, are from rougher runs with fewer k-points, on the structure relaxed from parallel spins. With the full k-points, and relaxed only where that promised a gain, the best other state of short period (spins opposed in 2/3 of the pairs at 5.73 Å and 1/3 at 6.01 Å) lies 9.6 meV per Hg higher. An order that turns over less often, as with two layers up and two down, or unevenly, as with one spin in four, lies closer to parallel spins, at +7.9 meV per Hg with the full k-points, but isn't counted as the best other state. The list leaves out further states, from +21 up.", "The Hg ions lie on a symmetry axis and, by a rough count from the net moment, may have their d level partly filled. Uniform strains that split it led to no clearly lower state, but no run started from a Jahn–Teller distortion that alternates from ion to ion. So r²SCAN could have missed a gap that needs such a distortion, or an order of the orbitals or charges.", "It is a half-metal, with its gap in the majority spin."]}}